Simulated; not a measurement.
{"formula": "LaAlSn2", "space_group": "P4/mmm", "property": "Mössbauer parameters", "of": {"nucleus": "119Sn"}, "method": {"name": "r²SCAN", "program": "dft", "known_error": "In our tests its isomer shifts missed 27 measured ones by 0.12 mm/s on average, and its splittings were typically a quarter off, and too large for tin(II)."}, "notes": ["The parameters are for atoms at rest. Velocities are for the γ ray of 23.87 keV. The splitting has the sign of eQVzz, for the excited level's tabulated quadrupole moment Q of −132 mb (Stone, IAEA, INDC(NDS)-0833, 2021).", "The isomer shift is against CaSnO₃ or SnO₂, from the density at the nucleus by a straight line that is fitted to the measured shifts of 27 sites. How well it ranks similar crystals hasn't been tested.", "Spin–orbit coupling is left out, which can move the gradients at and beside Sn. In our tests it moved some heavy elements' by next to nothing, and Bi's in Bi₂Se₃ by over half."], "values": {"sites": {"Sn": {"isomer_shift_mm_per_s": 2.36, "quadrupole_splitting_mm_per_s": -1.46, "Vzz_1e21_V_per_m2": 16.7, "asymmetry": 0.57, "Vzz_axis": "at right angles to c"}}}, "structure": {"cell": {"a": 4.687, "c": 4.7}, "sites": [["La", "1a", 0, 0, 0], ["Al", "1c", 0.5, 0.5, 0], ["Sn", "2e", 0, 0.5, 0.5]], "relaxed_in": "r²SCAN", "starting_structure": "a calculated one from the Alexandria database"}, "ground_state": {"method": "r²SCAN", "program": "dft", "energy_above_hull_meV_per_atom": 77, "magnetic_order": "none"}, "notes_on_the_results": {"notes": ["By Löwdin's projections, Sn's valence shell holds 1.44 s and 2.51 p electrons, of which the p orbital along the axis of Vzz holds 0.73 electrons, and the two across it 0.89 each on average. These counts move charge from anions to cations, so they compare only between sites with like neighbours, and to about 0.03 electron. In our tests an imbalance of under 0.2 electron followed the gradient poorly. In a few test crystals an s electron was worth about +3.6 mm/s of shift, and a p electron −0.4."]}, "run_times": {"this_property": ["r²SCAN single point with electric field gradients (4 atoms, 9,826 k-points): 16 s on 16 vCPUs (AMD EPYC).", "r²SCAN single point with electric field gradients (4 atoms, 3,920 k-points): 26 s on 4 vCPUs (AMD EPYC).", "r²SCAN single point (4 atoms, 2,016 k-points): 20 s on 4 vCPUs (AMD EPYC).", "Together these used 7.3 vCPU-minutes."]}}